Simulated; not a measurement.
{"formula": "Sr4Pd4O11", "space_group": "Pm", "property": "spin–orbit splittings at the band edges", "method": {"name": "r²SCAN with spin–orbit coupling", "program": "dft", "known_error": "In our tests on 11 semiconductors with no atom heavier than tellurium, r²SCAN's split-off energies were typically 5% under the measured ones (in Carrier and Wei, arXiv:cond-mat/0403409), while its gaps are usually too narrow, and its spin splittings have had only one test against measurement (Sakano et al., arXiv:1205.3005)."}, "notes": ["The bands, and so the gap, were made self-consistent with spin–orbit coupling, with no atom moved.", "Coordinates of k are in the reciprocal axes of the conventional cell."], "caution": "Some of these results are doubtful; see the notes after them.", "structure": {"cell": {"a": 5.531, "b": 7.998, "c": 5.599, "beta": 90.17}, "sites": [["Sr", "1a", 0, 0, 0], ["Sr", "1a", 0.4767, 0, 0.5019], ["Sr", "1b", -0.0009, 0.5, 0.9161], ["Sr", "1b", 0.5148, 0.5, 0.408], ["Pd", "2c", 0.4968, 0.2526, 0.9567], ["Pd", "2c", 0.9938, 0.2527, 0.4589], ["O", "1a", 0.5376, 0, 0.9615], ["O", "1a", 0.9166, 0, 0.4513], ["O", "1b", 0.0797, 0.5, 0.4671], ["O", "2c", 0.1934, 0.2228, 0.7591], ["O", "2c", 0.2945, 0.2249, 0.2581], ["O", "2c", 0.7022, 0.301, 0.6733], ["O", "2c", 0.7871, 0.2984, 0.1639]], "relaxed_in": "r²SCAN", "starting_structure": "a calculated one from the Open Quantum Materials Database"}, "values": {"r²SCAN_gap_without_the_coupling_eV": 0.25, "r²SCAN_gap_with_the_coupling_eV": 0.24, "valence_top_at": "near k = (0.04, 0.5, 0)", "conduction_bottom_at": "near k = (0.33, 0, 0.46)", "valence_spin_splitting_meV": 9, "valence_spin_splitting_coefficient_α_eV_Å": 0.11, "conduction_spin_splitting_meV": 10}, "ground_state": {"method": "r²SCAN", "program": "dft", "energy_above_hull_meV_per_atom": 93, "magnetic_order": "none"}, "notes_on_the_results": {"notes": ["r²SCAN's gap with the coupling, 0.24 eV, is well under HSE06's with spin–orbit coupling, 0.88, which can make the spin splittings many times too large.", "Without the coupling, neither edge is a threefold level that lies clear of the other bands, so no split-off energy is given.", "Spins at the valence edge: the band's two branches lie 9.2 meV apart. The edge lies 0.047 Å⁻¹ from the zone-boundary point k = (0, 0.5, 0), where time reversal makes them meet, and 2.0 meV higher than the band there. Near that point they part by 2αk, with a linear coefficient α of 0.11 eV Å along [3 0 1] and next to nothing across it. The spins keep mostly to one axis, along [0 1 0]. Their component along it makes up 100% of their squared length, with each direction of k weighted by its splitting squared. Rashba's pattern makes up 48% of the spins' squared length, with the same weights.", "Spins at the conduction edge: the band's two branches lie 10.0 meV apart. The edge lies 0.195 Å⁻¹ from the zone-boundary point k = (0.5, 0, −0.5), where time reversal makes them meet, and 22 meV lower than the band there. That is more than the splitting, so the edge has been moved by something else, and no linear coefficient describes it.", "The remaining notes are on the crystal's structure and ground state.", "In r²SCAN, a gap as narrow as this crystal's is often half the real one, or less."]}, "run_times": {"this_property": ["r²SCAN+SOC single point with band energies (19 atoms, 72 k-points, with a search for the band edges over many further k-points): 73 s on 16 vCPUs (AMD EPYC)."]}}